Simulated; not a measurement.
{"formula": "C12H14Cl4N2Pt", "space_group": "P-1", "property": "electric field gradients and quadrupole couplings", "method": {"name": "r²SCAN+rVV10", "program": "dft", "known_error": "In our tests on 74 crystals, 83 quadrupole couplings of various elements lay typically 10% from the measured ones, and within 25% four times in five, though small ones can be far off."}, "notes": ["The gradients are for atoms at rest. Vzz is the tensor's principal value of largest size. A coupling is the size of eQVzz/h, for the isotope's tabulated quadrupole moment Q (Stone, IAEA, INDC(NDS)-0833, 2021). A site's number counts its element's sites in the structure's order.", "Spin–orbit coupling is left out, which can move the gradients at and beside Pt. In our tests it moved some heavy elements' by next to nothing, and Bi's in Bi₂Se₃ by over half.", "Our tests had no ²H, and no ¹⁴N in a molecule. Where water or a CH₃, NH₃ or NH₄ group turns, a measured coupling is an average, and can be far smaller.", "The remaining notes are on the crystal's structure and ground state.", "In a crystal of molecules, the gap in r²SCAN+rVV10 was typically 35 to 45% narrower than by G₀W₀ in our tests.", "With spin–orbit coupling a gap in r²SCAN+rVV10 is usually too narrow, so it needn't be nearer the real one than the gap without."], "structure": {"cell": {"a": 6.965, "b": 7.363, "c": 8.014, "alpha": 96.44, "beta": 112.04, "gamma": 106.03}, "sites": [["N", "2i", 0.2624, 0.7641, 0.749], ["H", "2i", 0.0791, 0.5707, 0.1507], ["H", "2i", 0.1917, 0.9016, 0.5338], ["H", "2i", 0.2132, 0.2582, 0.58], ["H", "2i", 0.3237, 0.6152, 0.9547], ["H", "2i", 0.4288, 0.8384, 0.7941], ["H", "2i", 0.4437, 0.4735, 0.2919], ["H", "2i", 0.4528, 0.6777, 0.4336], ["Pt", "1a", 0, 0, 0], ["C", "2i", 0.026, 0.4614, 0.219], ["C", "2i", 0.1034, 0.2908, 0.46], ["C", "2i", 0.1205, 0.8008, 0.601], ["C", "2i", 0.1811, 0.4222, 0.3675], ["C", "2i", 0.1953, 0.6358, 0.8392], ["C", "2i", 0.4203, 0.5206, 0.4159], ["Cl", "2i", 0.2524, 0.2099, 0.9254], ["Cl", "2i", 0.2895, 0.9715, 0.2477]], "relaxed_in": "r²SCAN+rVV10", "starting_structure": "a measured one from the Crystallography Open Database"}, "values": {"sites": {"N": {"Vzz_1e21_V_per_m2": 1.88, "asymmetry": 0.5, "isotope": "14N", "quadrupole_coupling_size_MHz": 0.93, "highest_NQR_line_MHz": 0.814}, "H1": {"Vzz_1e21_V_per_m2": 2.82, "asymmetry": 0.07, "isotope": "2H", "quadrupole_coupling_size_MHz": 0.195, "highest_NQR_line_MHz": 0.149}, "H2": {"Vzz_1e21_V_per_m2": 2.71, "asymmetry": 0.08, "isotope": "2H", "quadrupole_coupling_size_MHz": 0.187, "highest_NQR_line_MHz": 0.144}, "H3": {"Vzz_1e21_V_per_m2": 2.82, "asymmetry": 0.07, "isotope": "2H", "quadrupole_coupling_size_MHz": 0.195, "highest_NQR_line_MHz": 0.15}, "H4": {"Vzz_1e21_V_per_m2": 2.81, "asymmetry": 0.07, "isotope": "2H", "quadrupole_coupling_size_MHz": 0.194, "highest_NQR_line_MHz": 0.149}, "H5": {"Vzz_1e21_V_per_m2": 2.8, "asymmetry": 0.12, "isotope": "2H", "quadrupole_coupling_size_MHz": 0.193, "highest_NQR_line_MHz": 0.151}, "H6": {"Vzz_1e21_V_per_m2": 2.61, "asymmetry": 0.05, "isotope": "2H", "quadrupole_coupling_size_MHz": 0.18, "highest_NQR_line_MHz": 0.137}, "H7": {"Vzz_1e21_V_per_m2": 2.62, "asymmetry": 0.05, "isotope": "2H", "quadrupole_coupling_size_MHz": 0.181, "highest_NQR_line_MHz": 0.138}, "Pt": {"Vzz_1e21_V_per_m2": null}, "C1": {"Vzz_1e21_V_per_m2": 2.95, "asymmetry": 0.14}, "C2": {"Vzz_1e21_V_per_m2": 2.82, "asymmetry": 0.18}, "C3": {"Vzz_1e21_V_per_m2": -3.43, "asymmetry": 0.79}, "C4": {"Vzz_1e21_V_per_m2": 4.32, "asymmetry": 0.12}, "C5": {"Vzz_1e21_V_per_m2": -3.52, "asymmetry": 0.75}, "C6": {"Vzz_1e21_V_per_m2": 0.77, "asymmetry": 0.62}, "Cl1": {"Vzz_1e21_V_per_m2": 19.8, "asymmetry": 0.11, "Vzz_axis": "towards a neighbouring Pt", "isotope": "35Cl", "quadrupole_coupling_size_MHz": 39.1, "highest_NQR_line_MHz": 19.6}, "Cl2": {"Vzz_1e21_V_per_m2": 19.0, "asymmetry": 0.02, "Vzz_axis": "towards a neighbouring Pt", "isotope": "35Cl", "quadrupole_coupling_size_MHz": 37.5, "highest_NQR_line_MHz": 18.8}}}, "ground_state": {"method": "r²SCAN+rVV10", "program": "dft", "energy_above_hull_meV_per_atom": 154, "magnetic_order": "none"}, "notes_on_the_results": {"notes": ["In 10²¹ V/m², Vzz comes out as −17.8 (asymmetry 0.15) at Pt. That isn't given as a value, since it's what is left of large parts that cancel, on which our codes have disagreed.", "By Löwdin's projections, Cl1's p orbital along the axis of Vzz holds 1.62 electrons, and the two across it 1.96 each on average; Cl2's p orbital along the axis of Vzz holds 1.63 electrons, and the two across it 1.94 each on average. These counts move charge from anions to cations, so they compare only between sites with like neighbours, and to about 0.03 electron. In our tests such counts followed large changes of a gradient, but not always those of about 10%."]}, "run_times": {"this_property": ["r²SCAN+rVV10 single point with electric field gradients (33 atoms, 120 k-points): 10 s on 16 vCPUs (AMD EPYC).", "r²SCAN+rVV10 single point (33 atoms, 120 k-points): 17 s on 16 vCPUs (AMD EPYC).", "Together these used 7.2 vCPU-minutes."]}}